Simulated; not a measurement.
{"film": "Rh", "face": "Rh(111)", "precursor": "Rh(EtCp)(chd)", "co_reactants": ["H2O2"], "abbreviations": {"EtCpH": "1-ethylcyclopentadiene, C7H10", "EtCp": "ethylcyclopentadienyl, C7H9", "chd": "1,3-cyclohexadiene, C6H8", "C6H6": "benzene, C6H6"}, "about": "A calculated cycle of thermal atomic layer deposition (ALD), in growth on one face of the film itself, so it says nothing of nucleation on another material. Its values are calculated, and use a measurement only where they say so. The precursor and the process may never have been tried, and volatility wasn't calculated. * marks an adsorbed species, (g) a gas and (s) a solid. Formulas show which atoms are joined, and no multiple bonds.", "caveat": "In rev-vdW-DF2's tests of this slab with Cl, CO and an adatom, a finer k-mesh than the energies' moved an energy of adsorption by up to 0.01 eV (0.6%), a wider cell (where the site was the same) by 0.04 eV (2.1%), and more held layers by 0.06 eV (3.0%), where the percentages are of those energies' mean size. The clean slab has no moment in rev-vdW-DF2, but r²SCAN+rVV10 has a magnetic state that is 3 meV an atom lower, which isn't used.", "series": ["Thermal ALD on Rh(111) with H2O2, in which the metal's precursor changes", "Thermal ALD on Rh(111) from Rh(EtCp)(chd), in which the co-reactant changes", "Thermal ALD from Rh(EtCp)(chd) and H2O2, in which the film or its face changes"], "conditions": "Rh(EtCp)(chd) at 10 Pa for 2 s, then H2O2 at 100 Pa for 10 s, each followed by 5 s in vacuum.", "method": {"slab": "The slab was cut from the crystal at rev-vdW-DF2's lattice (a = 3.811 Å), and is 6.6 Å thick, with its lowest 50% of atoms held.", "dft": "Plane-wave PAW DFT in our DFT code. Each adsorbed fragment and each step was calculated alone on a slab about 11 to 14 Å wide. Learned potentials proposed poses and paths, and rev-vdW-DF2 gave the structures and the adsorbates' harmonic vibrations. r²SCAN+rVV10, optB88-vdW and RPBE are single points on those. optB88-vdW is close kin to rev-vdW-DF2, so their agreement shows little. RPBE has no dispersion, and can leave a molecule unbound on those structures, which acts as a false barrier to its landing, so its kinetics means little for bulky precursors.", "network": "The steps were listed by rule: the loss of each ligand, the scissions of small fragments, chosen transfers of H and of ligands, and the ways to volatile products. A step outside that list may be faster. A metal complex or silane that any of our cycles doses is taken only in the pose in which it lands, even where a step makes it on the face. Some have a form that is lower by 0.2 to about 2 eV, so such a step can be far too slow. A larger ligand breaks down only by the one or two routes that a rough search with the learned potential PET-MAD found easiest, and takes H in one order. That choice matters: for one Ru precursor, adding other cycles' carbon fragments cut the growth 7 to 600 times, and the precursor's own deposition thousands of times.", "rates": "Harmonic transition-state theory, on the adsorbates' own modes less a saddle's lowest, with those under 50 cm⁻¹ raised to that, and ideal gases with their full entropy. There's no tunnelling, and equivalent paths count once. Diffusion and a molecule's landing in its adsorbed state are assumed to have no barrier. An atom joins or leaves a solid, with no barrier, as a bare adatom. On a flat face a lone one usually lies well above the solid, so the last ligand may leave more easily at a real step or island. A metal atom can also do so with one of the face's O, as at a kink, and in a further run with one halogen. Either can give etching, which may or may not be real. Where DFT's layers of a compound film's own elements, or of Al or Zn, gather into islands, atoms also pass straight between those and the solids, which can speed etching as well as growth, though a step's values are a lone adatom's. Other atoms first have to leave theirs.", "simulation": "Our own mean-field rate equations, with 15 sites a nm² and nothing fitted to measurements, ran from the clean face for up to 100 cycles. Residues can go on building up for thousands, so even a growth that isn't marked as still changing may later fall, or stop. By-products never return, one with a metal, Si or B but no C or H leaves no faster than its vapour pressure in that functional allows (where it isn't also a reactant, and the calculated solids and 100 Pa of O2 can make it up; RPBE's is often many powers of ten above the others', and can give false etching), and the face keeps its structure. In a cycle, residues stay on top and block the face, and a solid that their chemical potentials favour is only noted. The precursor was also run by itself, on the steps that all its cycles on this face share, and once more with its metal's carbides, nitrides, oxides and phosphides free to grow and one atomic layer of the film within reach. Any carbon of its own can also become graphite, with no barrier, in a third such run, and in no other. In those three its own O, and its N except on a nitride, are crowded as its other fragments are. No other solid has a surface of its own, so the model can miss the growth of an oxide that ends a real window. The cycles ended sooner only where they repeated exactly, or were very slow to integrate. Any others are marked as still changing if their deposit varied by over 5% plus 0.005 atoms a nm² in the last 30, unless they swing. A swing's mean can depend on the time steps. Bare foreign adatoms that are under 1e-20 a site name no solid, unless the face also holds islands of them, or bare carbon chains.", "crowding": "A fragment's binding weakens as in DFT's layers of it, or of one with the same two or more atoms other than H, and steeply beyond the densest, which a small cell can make too sharp for a large ligand. Any other, and NH3, is raised by the layer's spreading pressure times its van der Waals footprint, and if it's volatile by at most its binding. Any attraction in DFT's layers is left out, unless single atoms gather into islands. A gas with a calculated vapour pressure counts as volatile above 1e-4 Pa, a sharp switch that can itself start or stop the growth. Only this cycle's own layers lend their curves, so another cycle on this face may crowd the same fragment differently. A molecule that may lie on top of the layer takes almost no room, so one that evaporates slowly can pile up past a layer. A metal complex's saddle is raised as its reactants are, and any other by the mean of its two sides. There are no hydrogen bonds between unlike species, so NH3 and H2O are hindered too much. In 5678 of our rev-vdW-DF2 calculations of a fragment or a saddle in a layer of another, made after this rule was chosen, the mean rise was 0.52 eV, and 0.80 eV by this rule, whose mean error was 0.50 eV (77% of the rises' mean size). 40% of those layers were of O, CO, Cl or F, and 75% on pure metals. A full layer can jam, since a step's products need their whole size in it, which can give a false lack of growth. Growth can be very sensitive to those sizes: making one residue 7% smaller cut one cycle's a hundredfold, and giving fragments that differ only in H their own sizes, in place of one, moved some onsets by over 200 K, in several functionals alike. The model also assumes that H crowds only H, that bare metal atoms crowd only each other, that a co-reactant's own O, N, halogen, Si, B, Al or Zn species crowd only each other (but for O beside a halide or oxide precursor), and that all the rest crowd each other. In DFT's layers those groups do crowd each other. The assumption stands in for a real layer's defects and for reactions on top of it, so the groups' amounts can add up to more than a real face holds. One further run has a single group. Where a layer was calculated in two cells, and its lone fragment binds more strongly in the wider one than in the narrower, that gain is left out, as is any smaller repulsion."}, "checks_against_measurements": ["This model missed our pass mark against published processes (70% of each outcome right, and temperatures within 50 K, better than guessing their median and 75% in order). So did an earlier version, whose cases guided its changes. It ran at its own doses, on flat faces, and is fitted to no case, but wasn't built blind to any. Growth counted, self-limited or not, at any temperature that the paper tried, unless one foreign solid stayed favoured. The figures are rev-vdW-DF2's. Its new cases are too few for a pass. Of 6 processes that grew the metal, it grew it in 3, but all of those are just old cases with one more dose. In 6 that grew an oxide or a nitride, it grew no metal, but nothing else either. For 7 precursors, its temperatures of decomposition were a mean 219 K from the published ones (42% of the absolute temperature; +162 K with its sign), or 120 K (23%; +40 K) if their carbon can become graphite, against 85 K for guessing their median. Many of the published ones are only upper bounds, and one is disputed. On the old cases, which are no test of the changes, it grew the metal in 19 of the 24 that did (RPBE in 4, and rev-vdW-DF2 in 2 if every adsorbate crowds every other), and wrongly in 3 of the 11 that didn't. It was off by 78 K (16%; +58 K) in 18 lowest reported temperatures of growth, against 47 K for guessing, and by 267 K (50%; +255 K) in 8 of decomposition, or 126 K (24%; +37 K) with graphite, against 86 K. Temperatures outside 50 to 650 °C count as those ends, and without graphite 9 of the 15 precursors didn't decompose below 650 °C. Most of the processes that grew the metal burn the ligands of Ru, Rh or Ir, and none confirms the model's growth from a chloride, or of a silicide or an aluminide.", "Against the tabulated enthalpies of 26 whole reactions of 12 precursors (halides, carbonyls and RuO₄), for each molecule of precursor, the mean absolute error was 1.57 eV (47% of the mean size) in rev-vdW-DF2, 1.59 (47%) in r²SCAN+rVV10, 1.94 (57%) in optB88-vdW and 1.76 (52%) in RPBE. Every one was too far uphill in every method, so the methods' spread doesn't show this error. VASP repeated three of them in all but RPBE, and was a further 0.05 to 0.36 eV uphill (2% to 13% of the error). In rev-vdW-DF2, 93 differences between them of over 0.3 eV (5.1 on average) were 15% off, and 95% had the right sign. So rev-vdW-DF2 missed our pass mark (0.5 eV and 15%). For 3 that burn two precursors' ligands, the mean absolute error was 5.53 eV (8.9% of the mean size) in rev-vdW-DF2, 4.46 (7.1%) in r²SCAN+rVV10, 5.67 (9.1%) in optB88-vdW and 4.88 (7.8%) in RPBE. So rev-vdW-DF2 missed our pass mark (the same).", "Against 15 barriers of small molecules on Ru, Rh, Ir and NiAl, derived from measurements (three are those of functionals that match molecular beams, one of them RPBE), the mean absolute error was 0.41 eV (46% of the mean size) in rev-vdW-DF2, 0.50 (55%) in r²SCAN+rVV10, 0.35 (39%) in optB88-vdW and 0.16 (18%) in RPBE. On average rev-vdW-DF2 put the 7 from the gas 0.56 eV (77%) too low, the 5 splittings on the surface 0.29 eV (31%) too low and the 3 recombinations 0.28 eV (22%) too high. In rev-vdW-DF2, 29 differences between them of over 0.2 eV (0.87 on average) were 58% off, and 86% had the right sign. So rev-vdW-DF2 missed our pass mark (0.2 eV and 25%, with differences under 50% off and 85% right in sign). RPBE met it. Trends between faces are barely tested. No measured case had a halogen, a precursor or a large ligand, or was on Mo or a silicide.", "Against 9 binding energies of H, O and small molecules on Ru, Rh and Ir, derived from measurements, the mean absolute error was 0.33 eV (29% of the mean size) in rev-vdW-DF2, 0.49 (43%) in r²SCAN+rVV10, 0.33 (29%) in optB88-vdW and 0.29 (25%) in RPBE. In rev-vdW-DF2, all of them were too strong. RPBE's error is mostly that of NH₃ and two alkanes, which it binds too weakly or not at all. In rev-vdW-DF2, 7 differences between them of over 0.2 eV (0.61 on average) were 25% off, and 100% had the right sign. So rev-vdW-DF2 missed our pass mark (0.2 eV and 25%, with differences under 50% off and 85% right in sign). Trends between faces are barely tested. No measured case had a halogen, a precursor or a large ligand, or was on Mo or a compound."], "this_network": {"fragments": 125, "steps": {"with a saddle": 211, "with no saddle on their lowest proposed path": 1, "with an estimated top": 7, "left out for want of a value": 1}, "layers": 12, "left_out": ["CH2* + O* → CH* + OH*"]}, "how_steps_are_given": "Each functional's list is the reaction energy and the barrier (electronic, in eV), and log10 of the rate constant per second at 200, 300 and 400 °C. All are for the bare face, and count from reactants that lie apart, so crowding changes them. A rate is the constant times each reactant's coverage, and a landing's is for one site at its dose's pressure. The bonds and the prefactor are rev-vdW-DF2's, and the prefactor goes with the electronic barrier at 300 °C. The lists of fastest steps rank only scissions, chosen transfers and desorption, and not additions or most other reverse steps, which may be faster.", "cycle": {"simulation": "rev-vdW-DF2's at 300 °C", "outcome": "self-limited growth", "its last cycle's balance for each Rh atom, to two figures, without traces but with side reactions, which an endless supply of gas can make huge": "Rh(EtCp)(chd)(g) + 46 H2O2(g) → Rh(s) + 0.68 C6H6(g) + 8.7 CO2(g) + 0.21 CO(g) + 4.5 H2(g) + 13 O2(g) + 48 H2O(g)", "route": "One closed route along that cycle's net flows, for one unit of Rh. Others run beside it, so its net reaction needn't be the balance.", "net": {"reaction": "Rh(EtCp)(chd)(g) + 69/2 H2O2(g) → Rh(s) + 13 CO2(g) + 43 H2O(g)", "electronic energy, and free energy at 200, 300 and 400 °C with each gas at 1 bar, in eV": {"rev-vdW-DF2": [-106.63, -120.66, -123.43, -126.12], "r²SCAN+rVV10": [-110.42, -124.45, -127.23, -129.92], "optB88-vdW": [-106.52, -120.55, -123.33, -126.02], "RPBE": [-109.67, -123.7, -126.48, -129.17]}, "agreement": "The functionals agree on the sign at 300 °C, where they differ by up to 3.90 eV, or 3% of its mean size.", "by_other_methods": {"about": "Enthalpy at 298 K, partly from measurement. The gases and the solid's free atoms are in each method, in Gaussians, with rev-vdW-DF2's vibrations. The atoms condense by their elements' measured enthalpies of sublimation (CRC Handbook, 2000), and a compound forms from its elements in rev-vdW-DF2. It has no spin–orbit coupling, whose lowering of a heavy atom would put deposition further downhill. No rate or simulation uses it. Against the tabulated enthalpies of 12 reductions of gaseous halides and oxides by H₂, the mean absolute error was 0.46 eV (20% of the mean size) in ωB97M-V, 0.55 (23%) in ωB97M(2) and 0.35 (15%) in CCSD(T). So ωB97M-V missed our pass mark (0.5 eV and 15%). On the 26 reactions by which the slabs' methods were checked, the mean absolute error was 0.72 eV (21% of the mean size) in ωB97M-V, 0.85 (25%) in ωB97M(2) and 0.32 (9.4%) in CCSD(T). On the 3 that burn ligands, the mean absolute error was 1.68 eV (2.7% of the mean size) in ωB97M-V, 1.68 (2.7%) in ωB97M(2) and 0.32 (2.1%) in CCSD(T) (on the 1 that gave a value). No scored case had Rh or Ir.", "enthalpy_at_25_°C_eV": {"CCSD(T)": -114.45, "ωB97M-V": -112.93, "ωB97M(2)": -114.07}}}, "doses": [{"dose": "Rh(EtCp)(chd)", "sum": "Rh(EtCp)(chd)(g) + 6 O* → Rh(s) + 2/3 CCHCHC(C)CHC* + CCHCHCHCCHC* + 1/3 CO2(g) + 1/3 CCHC* + 16/3 H2O(g)", "steps": [{"step": "Rh(EtCp)(chd)(g) → Rh(EtCp)(chd)*", "rev-vdW-DF2": [-1.5, 0.0, 3.7, 3.6, 3.6], "r²SCAN+rVV10": [-1.91, 0.0, 3.7, 3.6, 3.6], "optB88-vdW": [-1.52, 0.0, 3.7, 3.6, 3.6], "RPBE": [0.54, 0.54, -6.9, -5.8, -5.0]}, {"step": "Rh(EtCp)(chd)* → Rh(cyclo[C(CHCH3)CHCHCHCH])(chd)* + H*", "rev-vdW-DF2": [-2.14, 0.36, 10.4, 10.8, 11.2], "r²SCAN+rVV10": [-2.43, 0.32, 10.8, 11.2, 11.5], "optB88-vdW": [-2.07, 0.45, 9.4, 10.1, 10.5], "RPBE": [-0.86, 0.55, 8.3, 9.1, 9.7], "bonds_at_the_saddle": "C–H 1.43 Å", "log10_prefactor": 14.0}, {"step": "Rh(cyclo[C(CHCH3)CHCHCHCH])(chd)* → Rh(chd)* + cyclo[C(CHCH3)CHCHCHCH]*", "rev-vdW-DF2": [-0.38, 6.9, 8.1, 8.9], "r²SCAN+rVV10": [-0.34, 0.6, 6.9, 8.1, 8.9], "optB88-vdW": [-0.37, 0.62, 6.8, 8.0, 8.8], "RPBE": [-1.04, 0.57, 7.3, 8.4, 9.1], "bonds_at_the_saddle": "Rh–C 3.06 Å", "log10_prefactor": 13.4}, {"step": "Rh(chd)* → Rh(cyclo[CH2CHCHCHCHCH])* + H*", "rev-vdW-DF2": [-0.45, 0.58, 6.8, 7.7, 8.3], "r²SCAN+rVV10": [-0.64, 0.51, 7.5, 8.3, 8.8], "optB88-vdW": [-0.33, 0.63, 6.2, 7.2, 7.9], "RPBE": [0.3, 1.04, 1.8, 3.5, 4.8], "bonds_at_the_saddle": "C–H 1.18 Å", "log10_prefactor": 12.7}, {"step": "Rh(cyclo[CH2CHCHCHCHCH])* → Rh* + cyclo[CH2CHCHCHCHCH]*", "note": "Its top is the highest of several saddles.", "rev-vdW-DF2": [-0.04, 0.8, 4.4, 5.8, 6.9], "r²SCAN+rVV10": [-0.05, 0.88, 3.5, 5.1, 6.2], "optB88-vdW": [-0.01, 0.79, 4.4, 5.9, 6.9], "RPBE": [0.1, 0.73, 5.1, 6.4, 7.3], "bonds_at_the_saddle": "Rh–C 2.10 Å", "log10_prefactor": 12.8}, {"step": "cyclo[C(CHCH3)CHCHCHCH]* → cyclo[C(CHCH2)CHCHCHCH]* + H*", "rev-vdW-DF2": [-0.15, 0.6, 7.4, 8.3, 9.0], "r²SCAN+rVV10": [-0.24, 0.57, 7.7, 8.6, 9.2], "optB88-vdW": [-0.04, 0.71, 6.2, 7.4, 8.2], "RPBE": [0.04, 0.75, 5.9, 7.1, 7.9], "bonds_at_the_saddle": "C–H 1.34 Å", "log10_prefactor": 13.6}, {"step": "cyclo[C(CHCH2)CHCHCHCH]* → cyclo[C(CHCH)CHCHCHCH]* + H*", "rev-vdW-DF2": [0.0, 0.54, 8.7, 9.5, 10.0], "r²SCAN+rVV10": [-0.07, 0.51, 9.0, 9.7, 10.2], "optB88-vdW": [0.11, 0.64, 7.6, 8.5, 9.2], "RPBE": [0.12, 0.66, 7.4, 8.4, 9.1], "bonds_at_the_saddle": "C–H 1.61 Å", "log10_prefactor": 14.2}, {"step": "cyclo[C(CHCH)CHCHCHCH]* → cyclo[C(CHC)CHCHCHCH]* + H*", "rev-vdW-DF2": [0.0, 0.55, 8.5, 9.3, 9.9], "r²SCAN+rVV10": [-0.05, 0.56, 8.4, 9.3, 9.9], "optB88-vdW": [0.05, 0.62, 7.8, 8.8, 9.4], "RPBE": [0.02, 0.59, 8.0, 9.0, 9.6], "bonds_at_the_saddle": "C–H 1.59 Å", "log10_prefactor": 14.2}, {"step": "cyclo[C(CHC)CHCHCHCH]* → CHCHCHCHCCHC*", "rev-vdW-DF2": [0.27, 1.13, 1.5, 3.5, 4.9], "r²SCAN+rVV10": [0.23, 1.18, 0.9, 3.1, 4.5], "optB88-vdW": [0.34, 1.2, 0.8, 2.9, 4.4], "RPBE": [0.34, 1.2, 0.7, 2.9, 4.4], "bonds_at_the_saddle": "C–C 1.96 Å", "log10_prefactor": 13.5}, {"step": "cyclo[CH2CHCHCHCHCH]* → C6H6* + H*", "rev-vdW-DF2": [-0.6, 0.34, 10.4, 10.8, 11.2], "r²SCAN+rVV10": [-0.66, 0.33, 10.4, 10.9, 11.2], "optB88-vdW": [-0.53, 9.5, 10.1, 10.5], "RPBE": [-0.47, 0.44, 9.3, 10.0, 10.4], "bonds_at_the_saddle": "C–H 1.51 Å", "log10_prefactor": 13.8}, {"step": "C6H6* → cyclo[CCHCHCHCHCH]* + H*", "rev-vdW-DF2": [0.63, 1.13, 3.0, 4.9, 6.2], "r²SCAN+rVV10": [0.56, 1.11, 3.2, 5.1, 6.4], "optB88-vdW": [0.72, 1.22, 2.1, 4.1, 5.5], "RPBE": [0.7, 1.21, 2.2, 4.2, 5.6], "bonds_at_the_saddle": "C–H 1.72 Å", "log10_prefactor": 14.8}, {"step": "CHCHCHCHCCHC* → CCHCHCHCCHC* + H*", "rev-vdW-DF2": [-0.17, 9.6, 10.3, 10.7], "r²SCAN+rVV10": [-0.29, 0.35, 10.4, 10.9, 11.3], "optB88-vdW": [-0.1, 0.51, 8.8, 9.6, 10.2], "RPBE": [-0.12, 0.49, 9.0, 9.7, 10.3], "bonds_at_the_saddle": "C–H 1.55 Å", "log10_prefactor": 14.0}, {"step": "cyclo[CCHCHCHCHCH]* → cyclo[CCCHCHCHCH]* + H*", "rev-vdW-DF2": [0.38, 1.03, 4.0, 5.8, 7.1], "r²SCAN+rVV10": [0.47, 1.14, 2.8, 4.8, 6.2], "optB88-vdW": [0.28, 0.94, 5.0, 6.6, 7.8], "RPBE": [-0.12, 0.56, 9.0, 9.9, 10.6], "bonds_at_the_saddle": "C–H 1.47 Å", "log10_prefactor": 14.8}, {"step": "cyclo[CCCHCHCHCH]* → CCHCHCHCHC*", "rev-vdW-DF2": [-0.56, 0.77, 5.6, 6.9, 7.9], "r²SCAN+rVV10": [-0.77, 0.78, 5.4, 6.8, 7.8], "optB88-vdW": [-0.36, 0.84, 4.8, 6.3, 7.3], "RPBE": [-0.05, 0.8, 5.2, 6.6, 7.6], "bonds_at_the_saddle": "C–C 1.95 Å", "log10_prefactor": 13.7}, {"step": "CCHCHCHCHC* → CCHCHCCHC* + H*", "rev-vdW-DF2": [0.15, 0.88, 6.1, 7.5, 8.4], "r²SCAN+rVV10": [0.08, 0.96, 5.3, 6.8, 7.8], "optB88-vdW": [0.28, 0.93, 5.6, 7.1, 8.1], "RPBE": [0.29, 0.82, 6.7, 8.0, 8.9], "bonds_at_the_saddle": "C–H 1.54 Å", "log10_prefactor": 15.2}, {"step": "Rh* → Rh(s)", "reaction_energy_eV": {"rev-vdW-DF2": -1.55, "r²SCAN+rVV10": -1.62, "optB88-vdW": -1.47, "RPBE": -1.36}}, {"step": "CCHCHCCHC* + O* → CCHCHC(O)CHC*", "times": "1/3", "rev-vdW-DF2": [0.36, 1.25, 0.0, 2.3, 4.0], "r²SCAN+rVV10": [0.38, 1.45, -2.2, 0.5, 2.4], "optB88-vdW": [0.33, 1.14, 1.1, 3.2, 4.8], "RPBE": [0.3, 1.11, 1.4, 3.5, 4.9], "bonds_at_the_saddle": "C–O 2.02 Å", "log10_prefactor": 13.2}, {"step": "CCHCHC(O)CHC* → CCHCO* + CHCHC*", "times": "1/3", "rev-vdW-DF2": [0.11, 0.86, 4.7, 6.3, 7.4], "r²SCAN+rVV10": [0.06, 0.98, 3.4, 5.2, 6.5], "optB88-vdW": [0.14, 0.84, 5.0, 6.5, 7.6], "RPBE": [0.04, 0.66, 6.9, 8.1, 8.9], "bonds_at_the_saddle": "C–C 1.93 Å", "log10_prefactor": 13.9}, {"step": "CCHCO* → CHC* + CO*", "times": "1/3", "rev-vdW-DF2": [0.63, 8.0, 9.1, 9.9], "r²SCAN+rVV10": [-0.65, 0.71, 7.1, 8.4, 9.3], "optB88-vdW": [-0.57, 0.55, 8.8, 9.8, 10.5], "RPBE": [-0.71, 0.41, 10.3, 11.0, 11.6], "bonds_at_the_saddle": "C–C 2.02 Å", "log10_prefactor": 14.7}, {"step": "CHCHC* → CCHC* + H*", "times": "1/3", "rev-vdW-DF2": [0.23, 0.75, 6.4, 7.6, 8.4], "r²SCAN+rVV10": [0.19, 0.75, 6.4, 7.6, 8.4], "optB88-vdW": [0.32, 0.84, 5.5, 6.8, 7.8], "RPBE": [0.29, 0.81, 5.8, 7.1, 8.0], "bonds_at_the_saddle": "C–H 1.63 Å", "log10_prefactor": 14.2}, {"step": "CHC* → CH* + C*", "times": "1/3", "rev-vdW-DF2": [-0.45, 0.87, 3.6, 5.2, 6.3], "r²SCAN+rVV10": [-0.57, 0.85, 3.9, 5.4, 6.5], "optB88-vdW": [-0.45, 0.86, 3.7, 5.2, 6.3], "RPBE": [-0.42, 0.87, 3.6, 5.1, 6.3], "bonds_at_the_saddle": "C–C 2.29 Å", "log10_prefactor": 12.8}, {"step": "CH* → C* + H*", "times": "1/3", "rev-vdW-DF2": [0.28, 1.03, 3.5, 5.2, 6.4], "r²SCAN+rVV10": [0.17, 0.98, 3.9, 5.6, 6.8], "optB88-vdW": [0.35, 1.09, 2.8, 4.6, 5.9], "RPBE": [0.37, 1.1, 2.7, 4.5, 5.9], "bonds_at_the_saddle": "C–H 1.61 Å", "log10_prefactor": 14.2}, {"step": "CCHCHCCHC* + C* → CCHCHC(C)CHC*", "times": "2/3", "rev-vdW-DF2": [-0.17, 1.01, 2.2, 4.1, 5.4], "r²SCAN+rVV10": [0.02, 1.21, 0.1, 2.4, 4.0], "optB88-vdW": [-0.27, 0.92, 3.2, 4.9, 6.2], "RPBE": [-0.36, 0.86, 3.8, 5.4, 6.6], "bonds_at_the_saddle": "C–C 2.33 Å", "log10_prefactor": 13.0}, {"step": "CO* + O* → CO2*", "times": "1/3", "rev-vdW-DF2": [0.95, 1.43, -2.1, 0.6, 2.5], "r²SCAN+rVV10": [1.12, 1.54, -3.2, -0.3, 1.7], "optB88-vdW": [0.86, 1.39, -1.6, 1.0, 2.9], "RPBE": [0.38, 1.36, -1.2, 1.3, 3.1], "bonds_at_the_saddle": "O–C 1.78 Å", "log10_prefactor": 13.2}, {"step": "CO2* → CO2(g)", "times": "1/3", "rev-vdW-DF2": [0.17, 0.17, 12.3, 12.4, 12.5], "r²SCAN+rVV10": [0.27, 0.27, 11.3, 11.6, 11.8], "optB88-vdW": [0.23, 0.23, 11.7, 11.9, 12.1], "RPBE": [-0.11, 0.0, 13.0, 13.1, 13.1], "log10_prefactor": 14.0}, {"step": "H* + O* → OH*", "times": "32/3", "rev-vdW-DF2": [0.29, 1.29, 0.6, 2.9, 4.5], "r²SCAN+rVV10": [0.29, 1.4, -0.6, 1.9, 3.7], "optB88-vdW": [0.25, 1.3, 0.4, 2.8, 4.4], "RPBE": [0.3, 1.27, 0.8, 3.1, 4.7], "bonds_at_the_saddle": "O–H 1.36 Å", "log10_prefactor": 14.2}, {"step": "2 OH* → H2O* + O*", "times": "16/3", "rev-vdW-DF2": [-0.26, 0.11, 12.1, 12.2, 12.2], "r²SCAN+rVV10": [-0.11, 0.26, 10.5, 10.9, 11.1], "optB88-vdW": [-0.26, 0.11, 12.1, 12.2, 12.2], "RPBE": [-0.53, 0.0, 13.0, 13.1, 13.1], "bonds_at_the_saddle": "O–H 1.32 Å, H–O 1.14 Å", "log10_prefactor": 13.2}, {"step": "H2O* → H2O(g)", "times": "16/3", "rev-vdW-DF2": [0.5, 0.5, 10.1, 10.8, 11.3], "r²SCAN+rVV10": [0.64, 0.64, 8.6, 9.6, 10.2], "optB88-vdW": [0.51, 0.51, 10.0, 10.7, 11.2], "RPBE": [0.08, 0.08, 13.0, 13.1, 13.1], "log10_prefactor": 15.2}]}, {"dose": "H2O2", "sum": "2/3 CCHCHC(C)CHC* + CCHCHCHCCHC* + 69/2 H2O2(g) + 1/3 CCHC* → 38/3 CO2(g) + 113/3 H2O(g) + 6 O*", "steps": [{"step": "CCHCHC(C)CHC* → CCHCHCCHC* + C*", "times": "2/3", "rev-vdW-DF2": [0.17, 1.19, 0.7, 2.9, 4.4], "r²SCAN+rVV10": [-0.02, 1.19, 0.7, 2.8, 4.4], "optB88-vdW": [0.27, 1.19, 0.7, 2.9, 4.4], "RPBE": [0.36, 1.22, 0.4, 2.6, 4.1], "bonds_at_the_saddle": "C–C 2.33 Å", "log10_prefactor": 13.3}, {"step": "H2O2(g) → H2O2*", "times": "69/2", "rev-vdW-DF2": [-0.63, 0.0, 5.1, 5.1, 5.1], "r²SCAN+rVV10": [-0.79, 0.0, 5.1, 5.1, 5.1], "optB88-vdW": [-0.66, 0.0, 5.1, 5.1, 5.1], "RPBE": [-0.07, 0.0, 3.1, 3.1, 3.2]}, {"step": "H2O2* → 2 OH*", "times": "69/2", "rev-vdW-DF2": [-2.84, 0.04, 12.0, 12.1, 12.1], "r²SCAN+rVV10": [-3.21, 0.04, 12.0, 12.0, 12.1], "optB88-vdW": [-2.83, 0.03, 12.0, 12.1, 12.1], "RPBE": [-2.35, 0.1, 11.3, 11.5, 11.6], "bonds_at_the_saddle": "O–O 1.52 Å", "log10_prefactor": 12.4}, {"step": "CCHC* → CHC* + C*", "times": "2", "rev-vdW-DF2": [-0.02, 1.13, 2.1, 4.2, 5.6], "r²SCAN+rVV10": [-0.18, 1.13, 2.2, 4.2, 5.6], "optB88-vdW": [0.04, 1.13, 2.2, 4.2, 5.6], "RPBE": [0.07, 1.18, 1.6, 3.7, 5.2], "bonds_at_the_saddle": "C–C 2.15 Å", "log10_prefactor": 14.1}, {"step": "CHC* → CH* + C*", "times": "11/3", "values": "as above"}, {"step": "CH* → C* + H*", "times": "11/3", "values": "as above"}, {"step": "2 OH* → H2O* + O*", "times": "113/3", "values": "as above"}, {"step": "CCHCHCHCCHC* + O* → CCHCCHCHCHCO*", "rev-vdW-DF2": [0.11, 1.67, -4.5, -1.4, 0.7], "r²SCAN+rVV10": [0.18, 1.84, -6.3, -2.9, -0.5], "optB88-vdW": [0.1, 1.68, -4.6, -1.5, 0.7], "RPBE": [0.03, 1.68, -4.6, -1.5, 0.7], "bonds_at_the_saddle": "C–O 1.91 Å", "log10_prefactor": 13.3}, {"step": "CCHCCHCHCHCO* → CHCHCHCCHC* + CO*", "rev-vdW-DF2": [-0.47, 0.75, 6.4, 7.8, 8.7], "r²SCAN+rVV10": [-0.46, 0.83, 5.6, 7.0, 8.1], "optB88-vdW": [-0.41, 0.74, 6.6, 7.9, 8.8], "RPBE": [-0.6, 0.54, 8.6, 9.6, 10.2], "bonds_at_the_saddle": "C–C 1.81 Å", "log10_prefactor": 14.3}, {"step": "CHCHCHCCHC* → CCHCHCCHC* + H*", "rev-vdW-DF2": [-0.27, 0.34, 10.7, 11.1, 11.5], "r²SCAN+rVV10": [-0.34, 0.31, 10.9, 11.4, 11.7], "optB88-vdW": [-0.22, 0.39, 10.1, 10.6, 11.0], "RPBE": [-0.24, 0.37, 10.3, 10.8, 11.2], "bonds_at_the_saddle": "C–H 1.56 Å", "log10_prefactor": 14.1}, {"step": "CCHCHCCHC* + O* → CCHCHC(O)CHC*", "times": "5/3", "values": "as above"}, {"step": "CCHCHC(O)CHC* → CCHCO* + CHCHC*", "times": "5/3", "values": "as above"}, {"step": "CCHCO* → CHC* + CO*", "times": "5/3", "values": "as above"}, {"step": "CHCHC* → CCHC* + H*", "times": "5/3", "values": "as above"}, {"step": "H2O* → H2O(g)", "times": "113/3", "values": "as above"}, {"step": "C* + O* → CO*", "times": "10", "rev-vdW-DF2": [-0.96, 1.84, -6.1, -2.7, -0.3], "r²SCAN+rVV10": [-0.79, 2.03, -8.2, -4.4, -1.8], "optB88-vdW": [-1.0, 1.84, -6.1, -2.7, -0.3], "RPBE": [-1.24, 1.8, -5.7, -2.4, 0.0], "bonds_at_the_saddle": "C–O 1.86 Å", "log10_prefactor": 13.5}, {"step": "CO* + O* → CO2*", "times": "38/3", "values": "as above"}, {"step": "CO2* → CO2(g)", "times": "38/3", "values": "as above"}, {"step": "H* + O* → OH*", "times": "19/3", "values": "as above"}]}]}, "competing_reactions": {"fastest_steps_of_each_reactant_and_ligand": {"Rh(EtCp)(chd)*": [{"step": "Rh(EtCp)(chd)* → Rh(cyclo[C(CHCH3)CHCHCHCH])(chd)* + H*", "values": "as above"}, {"step": "Rh(EtCp)(chd)* → Rh(chd)* + (EtCp)*", "note": "Its top isn't a converged saddle, but is held where a learned potential's was.", "rev-vdW-DF2": [-2.06, 0.37, 9.2, 9.7, 10.2], "r²SCAN+rVV10": [-2.21, 0.36, 9.2, 9.8, 10.2], "optB88-vdW": [-2.06, 0.36, 9.2, 9.8, 10.2], "RPBE": [-1.63, 0.64, 6.2, 7.3, 8.1], "log10_prefactor": 13.0}, {"step": "Rh(EtCp)(chd)* → Rh(cyclo[CH2CHCHCHCHCH])(EtCp)* + H*", "rev-vdW-DF2": [-2.26, 0.77, 6.1, 7.3, 8.2], "r²SCAN+rVV10": [-2.59, 0.81, 5.6, 6.9, 7.8], "optB88-vdW": [-2.11, 0.76, 6.1, 7.3, 8.2], "RPBE": [-0.92, 7.7, 8.7, 9.3], "bonds_at_the_saddle": "C–H 1.48 Å", "log10_prefactor": 14.0}, {"step": "Rh(EtCp)(chd)* → Rh(EtCp)(chd)(g)", "rev-vdW-DF2": [1.5, 1.5, 1.8, 4.5, 6.4], "r²SCAN+rVV10": [1.91, 1.91, -2.6, 0.9, 3.3], "optB88-vdW": [1.52, 1.52, 1.6, 4.4, 6.3], "RPBE": [-0.54, 0.0, 13.0, 13.1, 13.1], "log10_prefactor": 17.7}], "H2O2*": [{"step": "H2O2* → 2 OH*", "values": "as above"}, {"step": "H2O2* → H2O2(g)", "rev-vdW-DF2": [0.63, 0.63, 9.1, 10.2, 10.9], "r²SCAN+rVV10": [0.79, 0.79, 7.4, 8.8, 9.7], "optB88-vdW": [0.66, 0.66, 8.9, 9.9, 10.7], "RPBE": [0.07, 0.07, 13.0, 13.1, 13.1], "log10_prefactor": 15.7}, {"step": "H2O2* → OOH* + H*", "note": "Its top isn't a converged saddle, but is held where a learned potential's was. In DFT further bonds parted beyond its top.", "rev-vdW-DF2": [-0.26, 9.1, 9.6, 10.0], "r²SCAN+rVV10": [-0.25, 0.42, 9.2, 9.7, 10.0], "optB88-vdW": [-0.24, 0.48, 8.6, 9.2, 9.6], "RPBE": [-0.1, 0.68, 6.5, 7.4, 8.1], "log10_prefactor": 13.4}], "(EtCp)*": [{"step": "(EtCp)* → cyclo[C(CHCH3)CHCHCHCH]* + H*", "rev-vdW-DF2": [-0.46, 0.34, 10.3, 10.8, 11.2], "r²SCAN+rVV10": [-0.56, 0.31, 10.7, 11.1, 11.4], "optB88-vdW": [-0.39, 9.4, 10.1, 10.5], "RPBE": [-0.27, 0.48, 8.9, 9.7, 10.2], "bonds_at_the_saddle": "C–H 1.42 Å", "log10_prefactor": 13.8}, {"step": "(EtCp)* + O* → cyclo[C(CHCH3)CHCHCHCH]* + OH*", "rev-vdW-DF2": [-0.17, 1.08, 2.7, 4.5, 5.8], "r²SCAN+rVV10": [-0.27, 1.16, 1.8, 3.8, 5.2], "optB88-vdW": [-0.14, 1.08, 2.7, 4.5, 5.8], "RPBE": [0.03, 1.02, 3.3, 5.0, 6.2], "bonds_at_the_saddle": "C–H 1.44 Å, H–O 1.14 Å", "log10_prefactor": 14.0}], "chd*": [{"step": "chd* → cyclo[CH2CHCHCHCHCH]* + H*", "rev-vdW-DF2": [-0.62, 0.29, 10.2, 10.7, 11.1], "r²SCAN+rVV10": [-0.73, 0.28, 10.3, 10.8, 11.1], "optB88-vdW": [-0.52, 0.32, 9.9, 10.4, 10.8], "RPBE": [-0.45, 0.31, 10.0, 10.5, 10.9], "bonds_at_the_saddle": "C–H 1.14 Å", "log10_prefactor": 13.3}, {"step": "chd* → chd(g)", "rev-vdW-DF2": [2.4, 2.4, -7.2, -2.7, 0.4], "r²SCAN+rVV10": [2.81, 2.81, -11.5, -6.3, -2.7], "optB88-vdW": [2.3, 2.3, -6.1, -1.9, 1.1], "RPBE": [0.7, 0.7, 11.0, 12.2, 13.1], "log10_prefactor": 18.4}]}, "the_precursor_alone": {"about": "One dose and purge of the precursor on the clean face at 400 °C, in rev-vdW-DF2's simulation.", "gases_given_off_less_taken_up_per_nm2": {"H2(g)": 8.4, "Rh(EtCp)(chd)(g)": -1.6, "C6H6(g)": 0.23, "chd(g)": 0.022}, "left_on_each_nm2": {"CCHCHC(C)CHC*": 2.4, "CCHCHC*": 0.47}, "one_of_its_routes": "Rh(EtCp)(chd)(g) → Rh(s) + C6H6(g) + CCHCHC(C)CHC* + 4 H2(g)", "steps": [{"step": "Rh(EtCp)(chd)(g) → Rh(EtCp)(chd)*", "values": "as above"}, {"step": "Rh(EtCp)(chd)* → Rh(cyclo[C(CHCH3)CHCHCHCH])(chd)* + H*", "values": "as above"}, {"step": "Rh(cyclo[C(CHCH3)CHCHCHCH])(chd)* → Rh(chd)* + cyclo[C(CHCH3)CHCHCHCH]*", "values": "as above"}, {"step": "Rh(chd)* → Rh(cyclo[CH2CHCHCHCHCH])* + H*", "values": "as above"}, {"step": "Rh(cyclo[CH2CHCHCHCHCH])* → Rh* + cyclo[CH2CHCHCHCHCH]*", "values": "as above"}, {"step": "cyclo[C(CHCH3)CHCHCHCH]* → cyclo[C(CHCH2)CHCHCHCH]* + H*", "values": "as above"}, {"step": "cyclo[C(CHCH2)CHCHCHCH]* → cyclo[C(CHCH)CHCHCHCH]* + H*", "values": "as above"}, {"step": "cyclo[C(CHCH)CHCHCHCH]* → cyclo[C(CHC)CHCHCHCH]* + H*", "values": "as above"}, {"step": "cyclo[C(CHC)CHCHCHCH]* → CHCHCHC(CH)CHC*", "rev-vdW-DF2": [0.55, 1.17, 0.9, 3.0, 4.5], "r²SCAN+rVV10": [0.51, 1.19, 0.7, 2.8, 4.3], "optB88-vdW": [0.66, 1.26, -0.1, 2.2, 3.8], "RPBE": [0.67, 1.26, -0.1, 2.2, 3.8], "bonds_at_the_saddle": "C–C 1.99 Å", "log10_prefactor": 13.3}, {"step": "CHCHCHC(CH)CHC* → CCHCHC(CH)CHC* + H*", "rev-vdW-DF2": [-0.14, 0.44, 9.7, 10.4, 10.8], "r²SCAN+rVV10": [-0.21, 0.41, 10.0, 10.6, 11.0], "optB88-vdW": [-0.07, 0.51, 9.0, 9.8, 10.3], "RPBE": [-0.1, 0.49, 9.2, 9.9, 10.5], "bonds_at_the_saddle": "C–H 1.59 Å", "log10_prefactor": 14.2}, {"step": "cyclo[CH2CHCHCHCHCH]* → C6H6* + H*", "values": "as above"}, {"step": "CCHCHC(CH)CHC* → CCHCHC(C)CHC* + H*", "rev-vdW-DF2": [-0.15, 0.42, 10.3, 10.9, 11.3], "r²SCAN+rVV10": [-0.17, 0.44, 10.0, 10.7, 11.1], "optB88-vdW": [-0.15, 0.42, 10.2, 10.8, 11.3], "RPBE": [-0.29, 0.3, 11.5, 11.9, 12.2], "bonds_at_the_saddle": "C–H 1.59 Å", "log10_prefactor": 14.6}, {"step": "C6H6* → C6H6(g)", "rev-vdW-DF2": [2.39, 2.39, -7.8, -3.4, -0.4], "r²SCAN+rVV10": [2.81, 2.81, -12.3, -7.1, -3.5], "optB88-vdW": [2.21, 2.21, -5.9, -1.8, 1.0], "RPBE": [11.1, 12.2, 13.0], "log10_prefactor": 17.6}, {"step": "2 H* → H2*, with no saddle by assumption", "times": "4", "note": "Many starts of H2* fell apart as they relaxed on the learned potential PET-MAD, so the simulation lets it split and rejoin with no saddle, beside any path that has one. DFT didn't test that.", "reaction_energy_eV": {"rev-vdW-DF2": 0.57, "r²SCAN+rVV10": 0.62, "optB88-vdW": 0.53, "RPBE": 0.53}}, {"step": "H2* → H2(g)", "times": "4", "rev-vdW-DF2": [0.47, 0.47, 9.4, 10.2, 10.7], "r²SCAN+rVV10": [0.65, 0.65, 7.4, 8.6, 9.3], "optB88-vdW": [0.39, 0.39, 10.3, 10.9, 11.3], "RPBE": [0.22, 0.22, 12.0, 12.3, 12.6], "log10_prefactor": 14.3}, {"step": "Rh* → Rh(s)", "values": "as above"}]}, "by_thermodynamics": {"about": "Each reactant's most favourable overall reaction by itself or with the film, whatever its rate, among the calculated solids and this network's gases, by rev-vdW-DF2's free energy at 300 °C.", "Rh(EtCp)(chd)": {"reaction": "Rh(EtCp)(chd)(g) → Rh(s) + 35/4 C(s) + 17/4 CH4(g)", "electronic energy, and free energy at 200, 300 and 400 °C with each gas at 1 bar, in eV": {"rev-vdW-DF2": [-5.1, -7.24, -7.64, -8.02], "r²SCAN+rVV10": [-5.25, -7.4, -7.79, -8.17], "optB88-vdW": [-5.29, -7.44, -7.83, -8.21], "RPBE": [-4.25, -6.39, -6.79, -7.17]}, "agreement": "The functionals agree on the sign at 300 °C, where they differ by up to 1.04 eV, or 14% of its mean size."}, "H2O2": {"reaction": "1/2 Rh(s) + H2O2(g) → 1/2 RhO2(s) + H2O(g)", "electronic energy, and free energy at 200, 300 and 400 °C with each gas at 1 bar, in eV": {"rev-vdW-DF2": [-2.43, -2.3, -2.27, -2.24], "r²SCAN+rVV10": [-2.66, -2.53, -2.5, -2.47], "optB88-vdW": [-2.54, -2.41, -2.38, -2.35], "RPBE": [-2.05, -1.92, -1.89, -1.86]}, "agreement": "The functionals agree on the sign at 300 °C, where they differ by up to 0.61 eV, or 27% of its mean size."}}, "decomposition_in_the_gas": {"method": "Single points in Gaussian bases in our DFT code, on PBE0-D3(BJ) structures, for the single steps that a search with the learned potential OrbMol-v2 found likeliest. Saddles have transition-state theory's rates, and bonds that break without one a ceiling, from rejoining at every collision. The rates are for 10 Pa of the vapour in 100 Pa of N2, and are forward ones alone, so less is lost where the products rejoin. Surfaces, chains and routes of several steps aren't counted, and can be far faster. Against 5 measured rates of silanes' and aluminium alkyls' eliminations at high pressure, the rates were off by a mean factor of 18.1 in ωB97M-V, 19.8 in PBE0-D3(BJ) and 86.0 in r²SCAN-D4. As free-energy barriers, in ωB97M-V, 8 differences between them of over 0.2 eV (0.68 on average) were 29% off, and 100% had the right sign. So ωB97M-V missed our pass mark (tenfold, with differences under 50% off and 85% right in sign). No transition metal's rate was checked, nor the slowing at low pressure. These rates aren't in the simulation.", "Rh(EtCp)(chd)": {"fastest_at_400_°C": "Rh(EtCp)(chd) → Rh(EtCp) + chd", "doubts": ["A cyclic diene can pass its hydrogens to the metal and on to another ligand, or lose them as H2, in several steps, which the total lacks.", "Some of these results are doubtful; see the notes after them."], "log10 of a ceiling on the calculated channels' forward rate per second at 200, 300 and 400 °C": {"ωB97M-V": [-13.1, -7.1, -2.9], "PBE0-D3(BJ)": [-15.3, -8.9, -4.4], "r²SCAN-D4": [-17.5, -10.7, -6.0], "ωB97M(2)": [-20.3, -13.0, -7.9], "CCSD(T)": [-18.8, -11.8, -6.9]}, "notes_on_the_results": {"doubts": ["The fastest channel, Rh(EtCp)(chd) → Rh(EtCp) + chd, needs a change of spin, so its real rate may be lower by many powers of ten.", "ωB97M-V's energy of Rh(EtCp)(chd) → Rh(EtCp) + chd is 52 kJ/mol below CCSD(T)'s 373 (both electronic), so the main value is unsure."]}}, "H2O2": {"fastest_at_400_°C": "H2O2 → 2 OH", "doubts": ["The total lacks H2O2 → H2 + O2, which has no rate but may be faster."], "log10 of a ceiling on the calculated channels' forward rate per second at 200, 300 and 400 °C": {"ωB97M-V": [-11.9, -8.1, -5.5], "PBE0-D3(BJ)": [-11.1, -7.5, -4.9], "r²SCAN-D4": [-10.5, -7.0, -4.5], "ωB97M(2)": [-12.1, -8.3, -5.6], "CCSD(T)": [-11.5, -7.8, -5.2]}}}}, "simulated_growth": {"about": "Simulated every 25 °C. Growth is the metal's atoms a nm² in the last cycle, and counts from 0.15. It's unlimited, as in chemical vapour deposition, if it's over 30 or if a dose of the precursor by itself still deposits over a quarter as much after 200 to 1,900 s of it, on the shared steps, which lack any traps or routes that this cycle's add. That deposit may then still be changing, by tenfold or more. What one reactant deposits otherwise is named at about that share, and etching is a net loss of the metal. Such rates assume an endless supply of gas. Self-limited growth needn't be saturated, since the cycle may clear the residues that stop a reactant by itself. A window is where growth is self-limited, the metal's share of the deposit is within 9 at.% of the film's, the precursor doesn't go on depositing with its residues, and no foreign solid is named. One is named only if it's favoured at the end of every dose (in unlimited growth, of the precursor's), among the elements and the incomplete set of compounds, nearly all binary, that were calculated. The face also has to hold over one atom a nm² of each of its foreign elements, even if only in whole ligands, so a solid may be favoured within a window too. Of several, the one that gains most for each of its atoms is named, though another may be more stable. All four functionals put every checked deposition from a halide, a carbonyl or RuO4 too far uphill, by about half of its enthalpy's mean size, so a lack of growth, or etching, may be false even where they agree.", "doubt": "Its outcome depends on steps whose tops weren't found. The precursor's carbon has no sink in the model's main runs, so any that stays shuts the face, and limits the growth by assumption. A lack of deposition by the precursor alone, or a window's upper end, is therefore no sign that it's stable. In the other limit, if its carbon can also become graphite with no barrier, which may be too easy, the precursor alone first goes on depositing at 325 °C in rev-vdW-DF2. Only bare C atoms and chains become graphite, so any other fragments can jam the face, and delay that by over 100 K. Whether rev-vdW-DF2 has a window rests on which adsorbates are assumed to crowd each other.", "rev-vdW-DF2": {"outcomes": {"50 to 150 °C": "no growth of Rh, with solid C favoured", "175 °C": "self-limited growth, with solid C favoured", "200 to 650 °C": "self-limited growth"}, "°C": [100, 150, 200, 250, 300, 350, 400], "Rh in a cycle": [0, 0, 2.5, 2.5, 2.2, 2.0, 2.0], "Rh from the precursor alone, with no sink for its carbon": [0, 0, 0, 0, 0, 0, 0], "Rh from the precursor alone, if its residues can form solids, and its carbon graphite, with no barrier": [0, 0, 0, 0.007, 0, 3.3, 6.0], "C left in broken ligands by its first dose": [18, 18, 19, 19, 19, 19, 19], "at_150_°C_where_the_cycles_give_no_growth": {"left_on_each_nm2": {"O*": 8.4, "CCHC*": 2.5, "CHCCH*": 1.1, "CCHCHC(C)CHC*": 0.84}, "most_limiting_step": "None was found within a few cycles, but making CHCHC* → CHC* + CH* ten times faster both ways helps later. Over the last 20 of 200 more cycles the mean growth is 0.00039 with that haste, and 9.2e-05 without. No other step was followed so long."}}, "r²SCAN+rVV10": {"outcomes": {"50 to 225 °C": "no growth of Rh, with solid C favoured", "250 °C": "self-limited growth, with solid C favoured", "275 to 650 °C": "self-limited growth"}, "°C": [100, 150, 200, 250, 300, 350, 400], "Rh in a cycle": [0, 0, 0.007, 2.1, 2.8, 2.6, 2.2], "Rh from the precursor alone, with no sink for its carbon": [0, 0, 0, 0, 0, 0, 0], "Rh from the precursor alone, if its residues can form solids, and its carbon graphite, with no barrier": [0, 0, 0, 0, 0.017, 3.3, 3.7], "C left in broken ligands by its first dose": [19, 20, 20, 20, 20, 20, 20], "at_225_°C_where_the_cycles_give_no_growth": {"left_on_each_nm2": {"O*": 8.0, "CHCCH*": 3.2, "CCHCHC*": 0.58, "CCHCHC(C)CHC*": 0.39}, "most_limiting_step": "OOH* → OH* + O*, in the dose and purge of H2O2. Its barrier on the bare face is 0.00 eV. Made ten times faster both ways, it raises the growth a few cycles later from 0.019 to 1.9, the most of 56 tried that pile up no residue. Over the last 20 of 200 more cycles the mean growth is 1.9 with that haste, and 0.018 without."}}, "optB88-vdW": {"outcomes": {"50 to 125 °C": "no growth of Rh, with solid C favoured", "150 to 175 °C": "self-limited growth, with solid C favoured", "200 to 650 °C": "self-limited growth"}, "°C": [100, 150, 200, 250, 300, 350, 400], "Rh in a cycle": [0, 0.17, 2.5, 2.6, 2.6, 2.4, 2.3], "Rh from the precursor alone, with no sink for its carbon": [0, 0, 0, 0, 0, 0, 0], "Rh from the precursor alone, if its residues can form solids, and its carbon graphite, with no barrier": [0, 0, 0, 0, 0, 3.4, 5.8], "still_changing_in_the_last_cycle": "150 °C", "C left in broken ligands by its first dose": [18, 18, 18, 18, 18, 18, 18], "at_125_°C_where_the_cycles_give_no_growth": {"left_on_each_nm2": {"O*": 9.3, "CCHC*": 1.8, "CHCCH*": 1.2, "RhO(chd)*": 0.72}, "most_limiting_step": "OOH* → O2* + H*, in the dose and purge of H2O2. Its barrier on the bare face is 0.45 eV. Made ten times faster both ways, it raises the growth a few cycles later from 0.00017 to 0.0011, the most of 42 tried that pile up no residue. Over the last 20 of 200 more cycles the mean growth is 0.00094 with that haste, and 0.00017 without."}}, "RPBE": {"outcomes": {"50 to 125 °C": "no growth of Rh", "150 to 300 °C": "no growth of Rh, with solid RhO2 favoured", "325 to 425 °C": "no growth of Rh", "450 to 650 °C": "etching"}, "°C": [100, 150, 200, 250, 300, 350, 400], "Rh in a cycle": [0, 0, 0, 0, 0, -0.022, -0.084], "Rh from the precursor alone, with no sink for its carbon": [0, 0, 0, 0, 0, 0, 0], "Rh from the precursor alone, if its residues can form solids, and its carbon graphite, with no barrier": [0, 0, 0, 0, 0, 0, 0], "C left in broken ligands by its first dose": [0, 0, 0, 0, 0, 0, 0], "at_400_°C_where_the_cycles_give_no_growth": {"left_on_each_nm2": {"O*": 7.9}}}, "rev-vdW-DF2, if every adsorbate crowds every other": {"50 to 275 °C": "no growth of Rh, with solid C favoured", "300 to 350 °C": "self-limited growth, with solid C favoured", "375 to 425 °C": "no growth of Rh, with solid RhO2 favoured", "450 to 650 °C": "self-limited growth"}}, "one_simulated_cycle": {"about": "Cycle 3 of rev-vdW-DF2's simulation at 300 °C, on each nm². Only the largest amounts are given.", "doses": [{"dose": "Rh(EtCp)(chd)", "gases_given_off_less_taken_up": {"H2(g)": 7.8, "Rh(EtCp)(chd)(g)": -2.2, "H2O(g)": 2.1, "C6H6(g)": 1.5, "CO2(g)": 1.3, "CO(g)": 0.47, "chd(g)": 0.0098}, "left_after_its_purge": {"O*": 3.3, "CCHCHCHCCHC*": 1.1, "CCHCHC(C)CHC*": 0.84, "CCHCHC*": 0.66, "CCHC*": 0.33, "CCHCCHC*": 0.11}}, {"dose": "H2O2", "gases_given_off_less_taken_up": {"H2O(g)": 100, "H2O2(g)": -100, "O2(g)": 30, "CO2(g)": 18, "H2(g)": 2.3}, "left_after_its_purge": {"O*": 8.6}}]}, "simulated_window_up_to_400_°C": {"rev-vdW-DF2": "200 to 400 °C", "r²SCAN+rVV10": "275 to 400 °C", "optB88-vdW": "200 to 400 °C", "RPBE": "none", "agreement": "The functionals disagree on whether there is one.", "rev-vdW-DF2, if every adsorbate crowds every other": "none", "rev-vdW-DF2, if the steps whose tops weren't found have no barrier": "225 to 400 °C", "what the precursor's own deposition leaves of each window if its carbon can also become graphite with no barrier": {"rev-vdW-DF2": "200 to 300 °C", "r²SCAN+rVV10": "275 to 325 °C", "optB88-vdW": "200 to 300 °C"}, "caveat": "Within rev-vdW-DF2's window, a long dose of the precursor by itself favours solid C. It might go on decomposing on that solid, which the model can't show, so a real window may end far lower.", "solids_within_a_cycle": "At 300 °C rev-vdW-DF2 favours solid C after Rh(EtCp)(chd), by 0.72 eV an atom; and RhO2 after H2O2, by 0.09 eV an atom. The model keeps such atoms on top, for another dose to remove, so a real film may be less pure, or that solid.", "self-limited growth, without the window's other conditions": {"rev-vdW-DF2": "175 to 400 °C", "r²SCAN+rVV10": "250 to 400 °C", "optB88-vdW": "150 to 400 °C", "RPBE": "none"}}}